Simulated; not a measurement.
{"formula": "EuMn2As2", "space_group": "P-3m1", "property": "magnetic ordering temperature, exchange couplings and magnons", "method": {"name": "r²SCAN+U (U = 5.4 eV on Eu) linear response, with a classical Monte Carlo", "program": "The DFT code and UppASD 6.0.2", "known_error": "For each of ten metals of 3d elements in our tests, it gave too high an ordering temperature, by a factor of up to two, and for SrFeO₃ by four."}, "notes": ["The spins are turned slightly, with all the electrons free to relax, and the energy is mapped on E = −Σ J e·e over pairs of unit vectors, so a positive J favours parallel spins.", "The response is on a k-mesh of 972 points, with 62 empty bands and a smearing of 0.1 eV.", "The model leaves out anisotropy, which can hold a collinear order against a small gain.", "The Curie–Weiss temperature is much rougher than an ordering temperature, and can have the wrong sign where couplings compete.", "A coupling's neighbours are the number of such pairs that an atom of its first site has, on average.", "The remaining notes are on the crystal's structure and ground state.", "r²SCAN can make the volume of a compound of divalent Eu 5% too small.", "r²SCAN can give a metal moments that are too large, or that the real one lacks, and can choose the wrong order.", "r²SCAN's large moments on Mn made several metals' volumes over 5% too large in our tests."], "caution": "Some of these results are doubtful; see the notes after them.", "values": {"curie_temperature_K": null, "mean_field_temperature_K": null, "curie_weiss_temperature_K": -659, "model_keeps_the_order": false, "magnon_bandwidth_meV": null, "mean_spins_with_what_they_induce_μB": {"Eu": 7.02, "Mn": 4.59}, "chief_couplings": [{"pair": "Mn–Mn", "distance_Å": 2.98, "neighbours": 3, "spins": "opposed", "J_meV": -82.1}, {"pair": "Mn–Mn", "distance_Å": 4.26, "neighbours": 6, "spins": "parallel", "J_meV": -20.9}, {"pair": "Mn–Mn", "distance_Å": 5.2, "neighbours": 3, "spins": "opposed", "J_meV": -4.5}, {"pair": "Mn–Mn", "distance_Å": 7.29, "neighbours": 3, "spins": "opposed", "J_meV": -4.0}, {"pair": "Eu–Mn", "distance_Å": 3.65, "neighbours": 3, "spins": "parallel", "J_meV": 0.29}, {"pair": "Eu–Mn", "distance_Å": 3.65, "neighbours": 3, "spins": "opposed", "J_meV": -0.18}, {"pair": "Eu–Mn", "distance_Å": 5.03, "neighbours": 6, "spins": "half opposed", "J_meV": 3.5}, {"pair": "Eu–Mn", "distance_Å": 5.6, "neighbours": 6, "spins": "half opposed", "J_meV": 2.4}]}, "structure": {"cell": {"a": 4.256, "c": 7.079}, "sites": [["Eu", "1a", 0, 0, 0], ["Mn", "2d", "1/3", "2/3", 0.3804], ["As", "2d", "1/3", "2/3", 0.7361]], "relaxed_in": "r²SCAN", "starting_structure": "a measured one from the Crystallography Open Database"}, "measured": ["The measured magnetic order of its Mn atoms is antiferromagnetic, with k = (0, 0, 0), at 6 K, by neutron diffraction, on a single crystal (Dahal et al., arXiv:1807.10968, 2018).", "The measured magnetic order of its Eu atoms is antiferromagnetic, with k = (0, 0, 1/2), at 6 K, by neutron diffraction, on a single crystal (Dahal et al., arXiv:1807.10968, 2018).", "The measured Néel temperature of its Mn atoms is 142 K, by heat capacity and susceptibility, on a single crystal (Anand and Johnston, arXiv:1606.03969, 2016).", "A real order can be non-collinear, or repeat over a longer distance than any of the few arrangements that are calculated."], "ground_state": {"method": "r²SCAN", "program": "dft", "energy_above_hull_meV_per_atom": 0, "magnetic_order": "ferrimagnetic", "kind_of_order_is_decided_in_this_method": false}, "notes_on_the_results": {"notes": ["In this calculation it has a gap of only 0.08 eV. That is judged on a k-mesh, between whose points so narrow a gap may close.", "All of one atom's couplings add up to: Eu +5.79, Mn +155 meV. In such a sum each counts as positive where it favours this order. The model fades them out between 7 and 14 Å, and each sum is of the faded ones, though the chief couplings are given whole. Pairs that the crystal's symmetry relates have different couplings in this order, which no Heisenberg model on a rigid lattice would give. One cause may be that the order strains the cell, so that the pairs' lengths differ from those listed by up to 0.02 Å. The couplings are therefore averaged, and then add up to: Eu +2.51, Mn +154 meV. In the model, parallel spins lie 181 meV per spin above this order, with the structure held.", "Cooled in UppASD, the model ends in a spiral or canted state, 0.73 meV per spin below this order. That gain is 1.4% of the cooled state's energy. In that state the Mn–Mn pairs at 2.98 Å that are opposed in this order have a mean cosine of −0.92, and the Mn–Mn pairs at 4.26 Å that are parallel in this order have a mean cosine of +0.81. That is for the averaged couplings. With those that were calculated, a small turn lowers this order's energy.", "In a classical Monte Carlo (UppASD) the cooled state orders at 119 K, against 595 K in mean field. Since that state isn't the collinear order that was calculated, neither of its temperatures is given as a value. Couplings from small turns may not hold so far from the calculated order, so they suggest only that turning some spins would lower it. In a ferrimagnet the Curie–Weiss temperature describes only the susceptibility far above the transition, and says little about the transition itself.", "The remaining notes are on the crystal's structure and ground state.", "The magnetic order is undecided, since the lowest states are too close to rank with confidence.", "In its magnetic order, a distortion shifts atoms by up to 0.02 Å, which is averaged out in the structure that is given.", "r²SCAN puts europium's filled 4f states too high, which often closes a gap, and then makes its magnetic order unreliable. In that functional the crystal's electrons nearly fill whole bands, so the real one may well be a semiconductor."]}, "run_times": {"this_property": ["r²SCAN+U single point (5 atoms, 196 k-points, spin-polarised, light settings): 12 s on 4 vCPUs (AMD EPYC).", "r²SCAN+U single point with exchange couplings (5 atoms, 972 k-points, spin-polarised): 14 min on 16 vCPUs (AMD EPYC).", "UppASD, classical Heisenberg Monte Carlo temperature scan with the model's ground state (3 spins and 474 couplings per cell, supercells of some thousands of spins): 39 s on 16 vCPUs (AMD EPYC).", "Together these used 3.9 vCPU-hours."]}}